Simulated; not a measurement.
{"material": "amorphous Ti₃₈Zr₃₀Nb₁₉Si₁₃ oxide", "nominal_atomic_percent": {"Nb": 6.14, "O": 67.69, "Si": 4.2, "Ti": 12.28, "Zr": 9.69}, "how_its_cells_were_made": "The learned potential PET-MAD-S 1.6 cooled 6 melts of about 99 atoms (starting temperature 3400 to 3900 K) at 76 to 86 K/ps, with its pressure corrected to DFT's, to 45% of their starting temperature, and then to 300 K in a few ps. VASP, in r²SCAN+rVV10 without spin, then relaxed each glass's atoms and volume at 0 K. Springs kept the hot anions from pairing. So fast a quench leaves more disorder than a real glass has, and the composition may really crystallise or unmix.", "cell": "Number 1 of 6. One cell's values scatter about the glass's.", "atoms_in_the_cell": {"Nb": 6, "O": 67, "Si": 4, "Ti": 12, "Zr": 10}, "structure": {"method": "A learned potential's quench, last relaxed in r²SCAN+rVV10 by our DFT code.", "cubic_cell_side_angstrom": 10.607, "positions_angstrom": {"Nb": [[5.26, 5.72, 10.01], [6.37, 8.37, 8.32], [4.85, 8.34, 4.08], [7.57, 3.13, 5.46], [2.79, 9.1, 6.94], [9.31, 6.5, 2.63]], "O": [[0.47, 2.2, 5.03], [7.88, 5.32, 2.69], [5.95, 4.66, 0.71], [0.42, 6.21, 3.39], [7.12, 4.99, 5.2], [3.92, 3.83, 9.3], [1.38, 10.33, 5.71], [3.03, 8.99, 3.17], [3.91, 9.33, 5.45], [8.8, 10.26, 5.05], [8.1, 2.75, 3.65], [5.51, 3.27, 2.95], [3.5, 8.88, 10.43], [10.42, 1.61, 0.13], [3.23, 5.87, 6.43], [1.48, 4.04, 10.42], [1.36, 0.16, 1.74], [9.95, 9.65, 7.28], [10.49, 9.37, 10.42], [7.16, 2.43, 8.97], [5.47, 7.0, 5.1], [2.45, 1.6, 9.8], [4.63, 1.33, 7.86], [4.45, 9.28, 7.94], [8.06, 8.36, 9.13], [8.26, 3.45, 0.59], [0.58, 6.84, 9.27], [6.01, 10.01, 9.67], [5.12, 6.83, 8.16], [4.35, 4.43, 4.84], [0.65, 1.65, 7.47], [6.41, 1.53, 4.92], [6.19, 9.61, 3.94], [6.97, 9.88, 1.39], [9.23, 0.2, 2.28], [3.09, 6.57, 3.84], [2.91, 1.88, 5.92], [5.79, 3.31, 6.53], [6.96, 9.73, 7.09], [1.78, 4.35, 4.58], [5.95, 7.5, 10.34], [1.09, 4.74, 7.36], [8.86, 7.29, 4.53], [1.44, 7.67, 1.25], [6.1, 4.67, 8.53], [3.81, 1.38, 3.31], [3.43, 3.02, 1.16], [8.07, 5.87, 9.76], [5.26, 1.77, 10.32], [9.92, 5.71, 0.99], [9.78, 3.67, 9.14], [2.57, 7.61, 8.23], [4.34, 0.09, 1.2], [8.65, 1.98, 6.53], [0.08, 3.48, 2.68], [8.38, 4.44, 7.24], [0.33, 8.83, 3.43], [3.47, 6.14, 10.53], [9.09, 8.05, 1.56], [5.14, 7.86, 2.22], [2.1, 10.23, 8.33], [10.01, 6.9, 6.8], [6.82, 1.67, 1.71], [9.75, 4.31, 5.18], [1.51, 7.86, 5.99], [7.22, 6.97, 6.96], [8.76, 0.51, 8.94]], "Si": [[0.36, 3.66, 4.24], [3.0, 5.34, 4.9], [1.41, 1.3, 6.02], [2.78, 3.14, 10.26]], "Ti": [[4.83, 2.07, 1.7], [10.44, 9.68, 1.72], [5.51, 8.97, 0.86], [2.95, 10.6, 2.42], [1.2, 6.51, 7.44], [8.48, 0.08, 7.0], [7.19, 3.7, 2.13], [8.48, 6.15, 6.02], [5.37, 2.76, 8.57], [1.68, 7.52, 3.0], [8.01, 4.2, 9.2], [2.38, 7.5, 10.17]], "Zr": [[9.46, 7.33, 10.18], [0.25, 0.43, 9.26], [4.54, 2.42, 4.95], [10.38, 3.53, 0.68], [7.56, 0.38, 3.41], [10.25, 8.76, 5.46], [5.44, 5.53, 6.54], [3.94, 0.16, 9.4], [7.27, 0.87, 10.39], [10.24, 3.46, 7.19]]}}, "density": {"method": "The volume that VASP's r²SCAN+rVV10 gave after the learned potential's quench.", "known_error": "It was 4% from the measured density (root mean square) in 45 oxide glasses and dense films.", "g_per_cm3": 4.49}, "thermal_conductivity": {"method": "Calculated by the harmonic theory of Allen and Feldman, in r²SCAN+rVV10 without spin, by our plane-wave PAW DFT code. That relaxed the cell's atoms again at its volume, to 0.003 eV/Å, and found its force constants by perturbation theory, at 500 eV and Γ. They were interpolated to 4×4×4 wavevectors, with the long-ranged forces of the Born charges. A mode's diffusivity sums its couplings to the others by the heat flux, and we gave that sum's delta function a Gaussian's standard deviation of 1.2 meV, which is four spacings of the lower half of the modes. The modes have Bose–Einstein statistics, and the structure is frozen at every temperature. Anharmonicity, the long free paths of sound waves, any electrons' heat and a film's interfaces are left out.", "known_error": "It usually reads low, and it failed its check on films. For about 55 bulk oxide glasses at room temperature, it gave a median 0.8 of the measured value, and 0.65 to 1.1 for eight in ten. About a quarter of those were measured as diffusivities, which we multiplied by our own heat capacities. For 19 oxide and nitride films the median was 0.8 too, but that range was 0.5 to 1.6, and it predicted the changes between one laboratory's films no better than assuming none. In–Zn and In–Ga–Zn oxides read 0.45 to 0.75, and no oxide of Hf or Zr could be checked. Other temperatures are nearly unchecked, and the cold values can be much lower still, as Si₃N₄'s was at 100 K.", "at_300_k_w_per_m_k": 1.02, "along_x_y_and_z_at_300_k_w_per_m_k": [1.0, 1.01, 1.05], "by_temperature_w_per_m_k": {"100 K": 0.485, "150 K": 0.689, "200 K": 0.838, "250 K": 0.945, "300 K": 1.02, "400 K": 1.12, "500 K": 1.18, "600 K": 1.21}}, "dielectric_response": {"method": "Perturbation theory in r²SCAN+rVV10 by our DFT code, on a shifted 2×2×2 mesh, with the ions' part from the harmonic modes at Γ. One soft mode can dominate that part in a cell.", "known_error": "These weren't themselves checked against measurements. In 356 oxide cells both constants were a median 2% above those of a method in VASP, whose static constant erred by about 25% against measured oxides. That one was 1.6 to 1.8 times too high for five of nine films with much La or Zr, and only 0.4 to 0.6 of the four highest measured constants, those of Nb₂O₅, SrTa₂O₆, LaLuO₃ and a bismuth borate.", "electronic_dielectric_constant": 4.81, "static_dielectric_constant": 26.5, "mean_born_charges_e": {"Nb": 6.28, "O": -2.48, "Si": 3.82, "Ti": 4.9, "Zr": 5.45}}, "run_times": ["r²SCAN+rVV10 relaxation, perturbation theory with a field and Allen–Feldman sums in our DFT code (99 atoms): 529 s on 16 vCPUs (AMD EPYC)."]}